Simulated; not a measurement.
{"formula": "Mn3CrS8", "space_group": "R-3m", "property": "band gap", "method": {"name": "HSE06, without phonons or spin–orbit coupling", "program": "dft", "known_error": "In our tests HSE06 left no gap in two magnets that are measured to have one of about 1 eV or more."}, "notes": ["The calculation keeps the crystal's symmetry, so it could miss a gap that needs orbitals or charges to order, or atoms to pair.", "The remaining notes are on the crystal's structure and ground state.", "Without a U, r²SCAN+rVV10 can turn an insulating sulfide or selenide with moments into a metal, as r²SCAN did GaV₄S₈ in our tests, though most such metals had no gap in HSE06 either.", "r²SCAN+rVV10 can give a metal moments that are too large, or that the real one lacks, and can choose the wrong order."], "caution": "The crystal's structure or ground state is in some doubt; see the notes after the results.", "structure": {"cell": {"a": 6.585, "c": 17.517}, "sites": [["Mn", "9d", 0.5, 0, 0.5], ["Cr", "3b", 0, 0, 0.5], ["S", "6c", 0, 0, 0.2435], ["S", "18h", 0.1645, 0.8355, 0.0891]], "relaxed_in": "r²SCAN+rVV10", "starting_structure": "a calculated one from the Alexandria database"}, "values": {"band_gap_eV": 0.0}, "ground_state": {"method": "r²SCAN+rVV10", "program": "dft", "energy_above_hull_meV_per_atom": 36, "band_gap_eV": 0.0, "magnetic_order": "antiferromagnetic", "kind_of_order_is_decided_in_this_method": false}, "notes_on_the_results": {"notes": ["The remaining notes are on the crystal's structure and ground state.", "The magnetic order is undecided, since the lowest states are too close to rank with confidence.", "In its magnetic order, a distortion strains the crystal by up to 1.0% and shifts atoms by up to 0.06 Å, which is averaged out in the structure that is given.", "The ground state's Fermi level lies about 0.5 eV below a gap of about 0.4 eV, with 4 holes between them for every 48 atoms."]}, "run_times": {"this_property": ["HSE06 single point with band energies (48 atoms, 10 k-points, bands at 9 k-points, spin-polarised): 60 min on 32 vCPUs (AMD EPYC).", "PBEsol+U single point, 6 runs (48 atoms, 6 k-points, spin-polarised): 25 to 35 s each on 4 vCPUs (AMD EPYC), summing to 3.1 min.", "PBEsol+U search for the lowest filling of the orbitals (48 atoms, 6 k-points, spin-polarised, light settings): 6.1 min on 4 vCPUs (AMD EPYC).", "HSE06 single point with band energies (48 atoms, 10 k-points, bands at 9 k-points, spin-polarised): 2.4 min on 32 vCPUs (AMD EPYC).", "Together these used 34 vCPU-hours."]}}